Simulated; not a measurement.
{"formula": "SrAuAl3", "space_group": "I4mm", "property": "relaxed structure and formation energy", "method": {"name": "r²SCAN", "program": "our DFT code", "known_error": "On alloys and other crystals with few anions or none in our tests, it missed measured formation enthalpies by 0.05 eV per atom and volumes by 1.5% on average. Its competing phases and elements may have used one too. Put on one zero, their energies agreed within 0.13 meV per atom in nine of ten, but about one magnetic run in fifty ended in another state."}, "notes": ["A learned potential took the relaxation's first steps, and DFT finished it. No distortion of lower symmetry was looked for, except any that an order of spins or orbitals brings, so the crystal may be unstable against one.", "The values with spin–orbit coupling rest on a further run, with no atom moved. All the others leave it out. In our tests on six compounds, our DFT code and VASP differed by 0.01 eV per atom on average in the coupling's effect on the formation energy.", "The hull is built from a list of measured and predicted phases of these elements, in the same method. Most of those were relaxed by a learned potential and then loosely by DFT, which in a few left the potential's cell as it was.", "In our tests the cohesive energies of 22 transition metals missed by 0.4 eV per atom on average, and a compound carries its elements' errors in proportion.", "The states at the Fermi level are averaged over about 0.1 eV.", "A label such as Al1 counts that element's sites, in the structure's order.", "The formation energy is relative to fcc Sr (ferromagnetic in r²SCAN, unlike the real metal; the moments lower it by about 8 meV per atom), fcc Au and fcc Al.", "Our list of phases has no other structure of this formula, so none was compared."], "structure": {"cell": {"a": 4.349, "c": 11.316}, "sites": [["Sr", "2a", 0, 0, 0], ["Au", "2a", 0, 0, 0.3804], ["Al", "2a", 0, 0, 0.6086], ["Al", "4b", 0, 0.5, 0.2522]], "relaxed_in": "r²SCAN", "before_relaxation": {"source": "a calculated one, made by putting other elements into a structure from the Materials Project or the Crystallography Open Database and relaxing it with the learned potential PET-OMat", "space_group": "I4mm", "cell": {"a": 4.392, "c": 11.283}, "sites": [["Sr", "2a", 0, 0, 0], ["Au", "2a", 0, 0, 0.3782], ["Al", "2a", 0, 0, 0.6066], ["Al", "4b", 0, 0.5, 0.2506]]}}, "values": {"formation_energy_eV_per_atom": -0.54, "energy_above_hull_meV_per_atom": 0, "cohesive_energy_eV_per_atom": 3.74, "band_gap_eV": 0.0, "states_at_fermi_level_per_eV_per_atom": 0.35, "unenhanced_sommerfeld_coefficient_mJ_per_K2_per_mol_of_atoms": 0.83, "density_g_per_cm3": 5.67, "volume_Å3_per_atom": 21.4, "magnetic_order": "none", "formation_energy_with_spin_orbit_eV_per_atom": -0.557, "band_gap_with_spin_orbit_eV": 0.0, "states_at_fermi_level_with_spin_orbit_per_eV_per_atom": 0.36, "dimensions_of_bonding": 3, "is_polar": true, "nearest_neighbours_Å": {"Au–Al": 2.58, "Sr–Al": 3.31}, "neighbours": {"Sr": "12 Al (4 at 3.31, 4 at 3.55 and 4 at 3.59 Å) and 4 Au at 3.36 Å", "Au": "5 Al (1 at 2.58 and 4 at 2.61 Å) and 4 Sr at 3.36 Å", "Al1": "1 Au at 2.58 Å, 4 Al at 2.72 Å and 4 Sr at 3.31 Å", "Al2": "2 Au at 2.61 Å, 6 Al (2 at 2.72 and 4 at 3.08 Å) and 4 Sr (2 at 3.55 and 2 at 3.59 Å) [distorted cuboctahedron]"}, "lowest_mixture_of_other_formulas": [{"formula": "Sr2Au3Al5", "space_group": "Ibam", "share_of_atoms": 0.5, "formation_energy_eV_per_atom": -0.616, "structure_is_from": "Alexandria"}, {"formula": "Sr2AuAl7", "space_group": "P4mm", "share_of_atoms": 0.5, "formation_energy_eV_per_atom": -0.408, "structure_is_by_analogy": true}], "energy_above_that_mixture_meV_per_atom": -28}, "notes_on_the_results": {"notes": ["The relaxed crystal is itself among the listed phases, one built by analogy with a form of SrAgAl₃.", "No moments survive from a start with parallel spins."]}, "run_times": {"relaxation_and_ground_state": ["The learned potential PET-MAD, first guess at the structure, which DFT may not use (5 atoms): 20 s on 4 vCPUs (AMD EPYC).", "Our DFT code, r²SCAN single point, 4 runs (5 atoms): from 8 s (288 k-points, light settings) to 17 s (288 k-points, spin-polarised, light settings) on 4 vCPUs (AMD EPYC), summing to 49 s.", "Our DFT code, r²SCAN relaxation (5 atoms, 400 k-points, 6 steps): 19 s on 4 vCPUs (AMD EPYC).", "Our DFT code, r²SCAN single point with band energies (5 atoms, 400 k-points, bands at 184 k-points): 34 s on 4 vCPUs (AMD EPYC).", "Our DFT code, r²SCAN single point with density of states (5 atoms, 243 k-points, 1,944-point k-mesh for the density of states): 16 s on 4 vCPUs (AMD EPYC).", "Our DFT code, r²SCAN+SOC single point with density of states (5 atoms, 243 k-points, 1,944-point k-mesh for the density of states): 16 s on 16 vCPUs (AMD EPYC).", "Together these used 13 vCPU-minutes."]}}